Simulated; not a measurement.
{"formula": "CsRb2PdF6", "space_group": "P2_1/c", "property": "relaxed structure and formation energy", "method": {"name": "r²SCAN", "program": "dft", "known_error": "On oxides and halides in our tests, it missed measured formation enthalpies by 0.07 eV per atom and volumes by 1% on average. Its competing phases and elements may have used any of our builds. Put on one zero, their energies agreed within 0.13 meV per atom in nine of ten, but about one magnetic run in fifty ended in another state."}, "notes": ["DFT took every step of the relaxation. No distortion of lower symmetry was looked for, except any that an order of spins or orbitals brings, so the crystal may be unstable against one.", "The hull is built from a list of measured and predicted phases of these elements, in the same method. Most of those were relaxed by a learned potential and then loosely by DFT, which in a few left the potential's cell as it was.", "In our tests the cohesive energies of 22 transition metals missed by 0.4 eV per atom on average, and a compound carries its elements' errors in proportion.", "A label such as F1 counts that element's sites, in the structure's order.", "The formation energy is relative to bcc Cs, bcc Rb, fcc Pd (ferromagnetic in r²SCAN, unlike the real metal; the moments lower that metal by about 10 meV per Pd atom) and F₂ molecules.", "Its gap is called direct or indirect in the zone of the magnetic cell, which is twice as large as the crystal's primitive cell and folds its bands.", "r²SCAN can choose the wrong magnetic order, or give one to a crystal that really has none."], "caution": "Some of these results are doubtful; see the notes after them.", "structure": {"cell": {"a": 6.64, "b": 6.476, "c": 11.101, "beta": 120.77}, "sites": [["Cs", "2a", 0, 0, 0], ["Rb", "4e", 0.2737, 0.0461, 0.7613], ["Pd", "2d", 0.5, 0, 0.5], ["F", "4e", 0.176, 0.042, 0.297], ["F", "4e", 0.3384, 0.6814, 0.0652], ["F", "4e", 0.4078, 0.243, 0.5687]], "relaxed_in": "r²SCAN", "before_relaxation": {"source": "a calculated one from the Alexandria database", "space_group": "P2_1/c", "cell": {"a": 6.624, "b": 6.715, "c": 11.408, "beta": 121.98}, "sites": [["Cs", "2a", 0, 0, 0], ["Rb", "4e", 0.2696, 0.048, 0.756], ["Pd", "2d", 0.5, 0, 0.5], ["F", "4e", 0.1738, 0.0545, 0.2916], ["F", "4e", 0.3203, 0.672, 0.0571], ["F", "4e", 0.414, 0.242, 0.569]]}}, "values": {"formation_energy_eV_per_atom": -2.429, "energy_above_hull_meV_per_atom": 43, "cohesive_energy_eV_per_atom": 3.58, "band_gap_eV": 1.09, "gap_is_direct": false, "least_direct_gap_eV": 1.13, "density_g_per_cm3": 4.24, "volume_Å3_per_atom": 20.51, "magnetic_order": "antiferromagnetic", "kind_of_order_is_decided_in_this_method": false, "net_moment_μB_per_formula_unit": 0.0, "dimensions_of_bonding": 3, "is_polar": false, "nearest_neighbours_Å": {"Pd–F": 1.96, "Rb–F": 2.77, "Cs–F": 2.86}, "neighbours": {"Cs": "6 F (2 at 2.86, 2 at 2.89 and 2 at 2.93 Å) [CsF₆ octahedron, angles 81 to 99°]", "Rb": "7 F at 2.77 to 3.35 Å [3 more F at 3.92 to 3.96 Å]", "Pd": "6 F (2 at 1.96, 2 at 1.98 and 2 at 2.20 Å)", "F1": "1 Pd at 2.20 Å, 2 Rb at 2.77 and 2.82 Å and 1 Cs at 2.89 Å", "F2": "1 Pd at 1.96 Å, 2 Rb at 2.84 and 2.90 Å and 1 Cs at 2.86 Å", "F3": "1 Pd at 1.98 Å, 3 Rb (1 at 2.79, 1 at 2.99 and 1 at 3.35 Å) and 1 Cs at 2.93 Å"}, "shortest_distances_of_other_pairs_Å": {"Rb–Pd": 3.72, "Cs–Rb": 3.87}, "lowest_mixture_of_other_formulas": [{"formula": "CsRb2PdF5", "space_group": "P4/mbm", "share_of_atoms": 0.45, "formation_energy_eV_per_atom": -2.505, "structure_is_from": "the Materials Project"}, {"formula": "Cs2PdF6", "space_group": "Fm-3m", "share_of_atoms": 0.225, "formation_energy_eV_per_atom": -2.358, "structure_is_from": "the Materials Project"}, {"formula": "Rb2PdF6", "space_group": "Fm-3m", "share_of_atoms": 0.225, "formation_energy_eV_per_atom": -2.34, "structure_is_from": "the Materials Project"}, {"formula": "RbF", "space_group": "Fm-3m", "share_of_atoms": 0.1, "formation_energy_eV_per_atom": -2.87, "structure_is_from": "the Materials Project"}], "energy_above_that_mixture_meV_per_atom": 43}, "notes_on_the_results": {"notes": ["The lowest orders that were compared lie within 1 meV per magnetic atom of each other, so in this method the crystal would order only below about 10 K, if at all, unless other pairs of spins couple more strongly.", "Another structure of this formula, one from the Materials Project in space group Fm-3m, lies 56 meV per atom above the crystal.", "The magnetic order is undecided, since the lowest states are too close to rank with confidence.", "Without a U, the gap in r²SCAN of a compound with moments on an open d shell can be several times too narrow."]}, "run_times": {"relaxation_and_ground_state": ["The learned potential PET-MAD, first guess at the structure, which DFT may not use (20 atoms): 18 s on 4 vCPUs (Intel Xeon).", "r²SCAN single point, 11 runs (20 atoms): from 11 s (18 k-points, light settings) to 45 s (24 k-points, spin-polarised, light settings) on 4 vCPUs (Intel Xeon), summing to 4.5 min.", "r²SCAN single point, 22 runs (spin-polarised): from 5 s (40 atoms, 9 k-points, light settings) to 97 s (40 atoms, 48 k-points) on 16 vCPUs, summing to 9.7 min.", "r²SCAN relaxation, 4 runs (20 atoms, 24 k-points, spin-polarised): from 6 s (2 steps) to 36 s (6 steps) on 16 vCPUs, summing to 98 s.", "r²SCAN single point with band energies, 3 runs (40 atoms, 48 k-points, spin-polarised): from 36 s (bands at 11 k-points) to 3.2 min (bands at 40 k-points) on 16 vCPUs, summing to 6.2 min.", "Together these used 5.0 vCPU-hours."]}}